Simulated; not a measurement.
{"what": "the Si 2p and O 1s XPS lines at a defect", "defect": "Si in place of Al", "place": "2.9 Å from the electrode's outer plane at interface 1", "stack": "amorphous Al₂O₃ between Mo(110) electrodes with 6.2 more O per nm²", "series": ["XPS lines: Impurities in place of the oxide's cation at interface 1, in a stack of amorphous Al₂O₃ between Mo(110) electrodes with 6.2 more O per nm², by the element", "XPS lines: Si in place of the oxide's cation at the interface, for amorphous Al₂O₃ between electrodes, by the electrode"], "model": "The clean cell has 259 atoms and an area of 112 Å², with sides of 10.3 and 10.9 Å. It repeats the electrode and the oxide with no vacuum, so it's a shorted capacitor with two interfaces, whose outer planes of metal are 19.3 Å apart. The electrode is 5 atomic planes of bcc Mo(110). It has r²SCAN's lattice. The oxide has 7 O atoms beyond its formula for each interface. So thin a glass lies partly in layers along the electrodes. The learned potential PET-MAD melted the oxide and cooled it over 19 ps to its bulk's density, with springs that kept the electrode whole and the layers from mixing. r²SCAN took one of 3 such stacks, in which less space charge was frozen than in the lowest, tried 14 local disturbances on it (none of the last round lowered it by over 0.06 eV), and relaxed its atoms and period. It is one model, and a real interface has many structures. A barrier comes from a straight line through the oxide's inner potentials, extended towards the metal, though in a glass they can bend. ", "method": "XPS binding energies by ΔSCF in VASP 6.6.1, with plane waves to 420 eV and PAW potentials, in the meta-GGA r²SCAN, the meta-GGA LAK and the GGA PBEsol, each self-consistent. A binding energy is the total energy with one core electron taken from one atom, less the ground state's, with the atoms held. The valence electrons relax about the hole. The hole is spherical and has no spin, and the other core electrons are frozen, so there are no multiplets, spin–orbit splittings, satellites or widths. The structures were relaxed beforehand in our DFT code's r²SCAN. The runs have the one k-point (¼, ¼, 0), 0.2 eV of Gaussian smearing and no spin. The electron goes to the Fermi level, so the cell stays neutral. The hole's periodic images are removed by this study's own model of a Gaussian charge between grounded plates, with the oxide's calculated optical permittivity. The metal's electrons screen the hole, partly on its own atom, whose gain is counted in the bands within about 1 eV of the Fermi level. Holes are made only in the metal and within about 5.5 Å of it, since in so small a cell a further one and its images can pull the oxide's conduction band down to the Fermi level. The defect has the lowest form that a search found near its site, from starts that were built by rule or proposed by learned potentials. It's named as it was built, and its bonds show what it became. Only a few of the added and near atoms have a hole. Most near ones were picked for a bond to an added atom or for the largest change of their potential in our DFT code, so they aren't typical. The Fermi level sets its charge. Its own images are removed by that model too, with the static permittivity and a charge that is fitted to the far atoms' levels. The PAW files are Al_GW, Mo_sv, O and Si_GW. Where mixing didn't settle, a run went on by direct minimisation, and any error from FEXCP is that first try's.", "known_errors": "Against measurements, this study's HSE06 values (r²SCAN's at metals) were off on average by 0.32 eV (28.4%) in 55 shifts of atoms at interfaces or defects (with the right sign in 50 of the 51 of 0.3 eV or more), 0.33 eV (12.1%) in 16 shifts between layers (with the right sign in 16 of the 16 of 0.3 eV or more) and 0.42 eV (42% of a typical shift of 1 eV) in 38 lines counted from another element's or from a metal's Fermi level. Our marks are 25% with nine right signs in ten for each of the first two groups, and 0.5 eV for the third. By those, the first misses. Without GeO₂'s values, whose miss led us to change Ge's PAW file, the first group was 0.29 eV (26.6%) off, and the first misses. 49 more measured values have no calculated one. A measured peak's assignment to a bonding is itself often inferred, and some were measured on another shell, as Ga's and Ge's 3d. Of the shifts in the first two groups, Si's 36 were 0.20 eV (10.8%) off; O's 12 were 0.50 eV (32.1%) off. As a test of the frozen core, HSE06's shifts between gas molecules were set against all-electron ΔSCF in PySCF: Si 2p was, on average over 5 shifts, 0.26 eV (12%) too large; O 1s was, on average over 15 shifts, 0.02 eV (1%) off. The oxide's binding energies include this model's interface dipole, and are probably too high: against 18 measurements, such stacks' barriers for electrons in our DFT code's HSE06 were 0.8 eV off on average (25%) with oxidised interfaces and 1.3 eV (42%) with stoichiometric ones, mostly too low. In r²SCAN, in two stacks on Ru, a 4 × 4 mesh of k-points lowered the metal's line by 0.12 to 0.13 eV, which can be most of a metal atom's shift, and six of the oxide's by up to 0.06 eV (6% of a shift of 1 eV). In four stacks, twice the area moved eight of the oxide's lines by −0.07 to +0.12 eV. It raised most those whose hole draws part of an electron into the oxide, as happens where the barrier is low. ", "notes": ["With the defect, 13 bonds beyond the defect's own atoms have formed or broken, so the changes include a rearrangement of the stack."], "conventions": "A shift is positive where the binding energy is higher, and counts from a layer's mean line in the clean stack: O 1s from that of the amorphous Al₂O₃. A mean line is that of the layer's regular inner atoms, with their mean initial state and the mean screening of up to three of them. In the oxide they are those 3 to 5.5 Å from the metal, which screens them more than it would a thick film, and so unevenly that this zero is uncertain by a few tenths of an eV. A shift's initial-state part is that of the core's Kohn–Sham level in the ground state, and its final-state part is the rest, which comes from how the hole is screened. Each binding energy is calculated as a difference from the same line in a gas, and put on an absolute scale by the measured Si 2p at 107.3 eV in SiH₄ (as given in Ozaki, arXiv:1607.05544, 2016) and O 1s at 539.9 eV in H₂O (as given in Huang, J. Chem. Theory Comput., 20, 7990, 2024). A shift uses no measured value. Bader charges are our DFT code's, in r²SCAN, without the hole. Atoms keep their numbers in the clean stack. A depth counts from the plane that divides two layers, which an interface's own atoms can lie on either side of. Added atoms follow the last. A change is an atom's binding energy with the defect, less its own in the clean stack. Places in Å count from the defect's centre, with z across the layers.", "mean_lines_of_the_clean_stack": [{"line": "O 1s", "layer": "amorphous Al₂O₃", "inner_atoms": 34, "of_which_a_hole_counts_in_the_mean": 3, "shift_eV": "the zero", "O 1s binding energy from the Fermi level, eV": {"r²SCAN": 531.95, "LAK": 531.96, "PBEsol": 531.96}, "standard_deviation_of_their_initial_state_shifts_in_PBEsol_eV": 0.45, "part of the line that is screening by the other layers, in the continuum model, eV": -0.55}], "the_same_atoms_in_the_clean_stack": [{"atom": "O227", "place": "3.2 Å into the amorphous Al₂O₃ from the electrode's outer plane at interface 1", "bonds_angstrom": {"Al225": 1.723, "Al113": 1.843, "Al222": 1.894}, "bond_angles_degrees": [95, 120, 143], "bader_charge": -1.71, "O 1s shift, eV": {"r²SCAN": -0.6, "LAK": -0.63, "PBEsol": -0.55}, "parts_of_PBEsol's_shift_eV": {"initial_state": -0.48, "final_state": -0.07}, "O 1s binding energy from the Fermi level, eV": {"r²SCAN": 531.35, "LAK": 531.34, "PBEsol": 531.41}, "its_gain_of_electrons_with_the_hole_in_r²SCAN": 0.0}, {"atom": "O214", "place": "3.8 Å into the amorphous Al₂O₃ from the electrode's outer plane at interface 1", "bonds_angstrom": {"Al226": 1.761, "Al113": 1.802, "Al222": 1.879}, "bond_angles_degrees": [97, 122, 135], "bader_charge": -1.72, "O 1s shift, eV": {"r²SCAN": -0.15, "LAK": -0.17, "PBEsol": -0.11}, "parts_of_PBEsol's_shift_eV": {"initial_state": -0.24, "final_state": 0.13}, "O 1s binding energy from the Fermi level, eV": {"r²SCAN": 531.8, "LAK": 531.79, "PBEsol": 531.85}, "its_gain_of_electrons_with_the_hole_in_r²SCAN": 0.0}], "with_the_defect": [{"place": "2.9 Å into the amorphous Al₂O₃ from the electrode's outer plane at interface 1", "new_bonds_angstrom": {"Mo67–O150": 2.22, "Mo78–O97": 2.17, "Mo79–O97": 2.12, "Mo80–O97": 2.15, "Al142–O251": 1.87, "O150–Si260": 1.6, "O214–Si260": 1.64, "Al217–O251": 1.96, "O227–Si260": 1.63, "O251–Si260": 1.6}, "broken_bonds_angstrom": {"Mo66–O251": 4.67, "Mo67–O251": 3.4, "Mo70–O251": 4.73, "Mo72–O163": 2.94, "Mo75–O150": 3.85, "Mo80–O165": 3.24, "O97–Al142": 3.81}, "atoms_with_a_hole": [{"atom": "Si260", "which": "added", "place": "2.9 Å into the amorphous Al₂O₃ from the electrode's outer plane at interface 1", "bonds_angstrom": {"O251": 1.598, "O150": 1.602, "O227": 1.634, "O214": 1.635}, "bader_charge": 3.33, "Si 2p binding energy from the Fermi level, eV": {"r²SCAN": 103.7, "LAK": 103.9, "PBEsol": 103.43}, "its_gain_of_electrons_with_the_hole_in_r²SCAN": 0.03}, {"atom": "O227", "which": "bonded to the added Si", "place": "3.3 Å into the amorphous Al₂O₃ from the electrode's outer plane at interface 1", "bonds_angstrom": {"Si260": 1.634, "Al225": 1.783, "Al222": 1.999}, "bond_angles_degrees": [94, 121, 143], "bader_charge": -1.72, "O 1s shift, eV": {"r²SCAN": 1.35, "LAK": 1.41, "PBEsol": 1.27}, "parts_of_PBEsol's_shift_eV": {"initial_state": 1.13, "final_state": 0.14}, "O 1s binding energy from the Fermi level, eV": {"r²SCAN": 533.31, "LAK": 533.37, "PBEsol": 533.23}, "its_gain_of_electrons_with_the_hole_in_r²SCAN": 0.0, "change_eV": {"r²SCAN": 1.96, "LAK": 2.04, "PBEsol": 1.82}, "parts_of_PBEsol's_change_eV": {"initial_state": 1.61, "final_state": 0.21}}, {"atom": "O214", "which": "bonded to the added Si", "place": "3.9 Å into the amorphous Al₂O₃ from the electrode's outer plane at interface 1", "bonds_angstrom": {"Si260": 1.635, "Al226": 1.816, "Al222": 1.947}, "bond_angles_degrees": [96, 124, 135], "bader_charge": -1.72, "O 1s shift, eV": {"r²SCAN": 1.69, "LAK": 1.75, "PBEsol": 1.58}, "parts_of_PBEsol's_shift_eV": {"initial_state": 1.36, "final_state": 0.22}, "O 1s binding energy from the Fermi level, eV": {"r²SCAN": 533.64, "LAK": 533.71, "PBEsol": 533.53}, "its_gain_of_electrons_with_the_hole_in_r²SCAN": 0.0, "change_eV": {"r²SCAN": 1.84, "LAK": 1.92, "PBEsol": 1.69}, "parts_of_PBEsol's_change_eV": {"initial_state": 1.6, "final_state": 0.09}}], "near_atoms_angstrom": {"Si260": [0.0, 0.0, 0.0], "O251": [0.35, 1.52, 0.35], "O150": [0.23, -0.41, -1.53], "O227": [-1.52, -0.41, 0.45], "O214": [0.74, -1.05, 1.02], "Al222": [-0.9, -1.82, 1.72], "Al225": [-2.9, 0.63, 0.03], "Al226": [2.43, -0.85, 1.64], "O168": [2.93, 0.66, 0.84], "Al142": [1.93, 2.24, 1.07], "Mo67": [1.19, 1.05, -2.91], "Al217": [-0.59, 3.24, 0.46], "O147": [-2.41, 2.23, 0.54], "O247": [-2.79, 0.67, -1.73], "Mo71": [-1.47, -0.81, -2.98], "O109": [-1.41, -3.19, 0.7], "O162": [-0.31, 0.25, 3.63]}, "PBEsol's initial-state changes of the near atoms' lines, with no hole, eV": {"O251 1s": 0.07, "O150 1s": 0.87, "O227 1s": 1.61, "O214 1s": 1.6, "Al222 2p": 0.64, "Al225 2p": 0.44, "Al226 2p": 0.65, "O168 1s": 0.29, "Al142 2p": 0.35, "Mo67 3d": 0.03, "Al217 2p": 0.12, "O147 1s": -0.2, "O247 1s": 0.07, "Mo71 3d": 0.08, "O109 1s": 0.32, "O162 1s": 0.27}}], "agreement_of_the_functionals_on_the_changes": {"margin": 0.1, "all methods": {"on_each_atom's_sign": {"agree": 2, "disagree": 0}, "on_each_pair's_order": {"agree": 1, "disagree": 0}}, "LAK against r²SCAN": {"on_each_atom's_sign": {"agree": 2, "disagree": 0}, "on_each_pair's_order": {"agree": 1, "disagree": 0}, "mean_difference": 0.08, "mean_absolute_difference_as_percent_of_the_mean_size": 4.2, "mean_absolute_difference_in_changes_between_atoms_as_percent_of_their_mean_size": 0.0}, "PBEsol against r²SCAN": {"on_each_atom's_sign": {"agree": 2, "disagree": 0}, "on_each_pair's_order": {"agree": 1, "disagree": 0}, "mean_difference": -0.145, "mean_absolute_difference_as_percent_of_the_mean_size": 7.6, "mean_absolute_difference_in_changes_between_atoms_as_percent_of_their_mean_size": 8.3}}, "median minutes for one hole on 32 CPUs, with each functional starting from the last one's orbitals": {"PBEsol": 9.0, "r²SCAN": 5.2, "LAK": 5.0}, "run_times": ["single points of the ground state in VASP, in PBEsol, then r²SCAN, then LAK, 2 runs (259 atoms): 910 to 1,609 s each on 32 vCPUs (AMD EPYC).", "single points with a core hole in VASP, in PBEsol, then r²SCAN, then LAK, 8 runs (259 atoms): 831 to 2,084 s each on 32 vCPUs (AMD EPYC, Intel Xeon)."]}